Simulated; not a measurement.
{"material": "amorphous SiO₂/largely crystalline HfO₂ with an oxide layer of 50% Bi and 50% Sn, at 3.6×10¹⁴ cations/cm²", "family": "thinner and thicker dipole layers between amorphous silica and largely crystalline hafnia", "design": {"dopant": "Bi", "codopant": "Sn", "share": 50, "cations": 4}, "added_cations_1e14_per_cm2": {"Bi": 1.81, "Sn": 1.81}, "method": "Learned potentials made this structure. NEP89 quenched the two films, and PET-MAD relaxed them, and then, with every mass set to 25 u, melted the middle of the stack at 5000 K, held it at 3200 K for 4.5 ps, cooled it to 1400 K in 9 ps and then to 100 K, and relaxed it. r²SCAN at 500 eV (PAW, Γ point, dipole correction) then relaxed it for up to 12 steps, towards 0.12 eV/Å. Atoms tagged 0 stayed where the potentials put them, and those tagged 2 moved as one body. The undoped stacks' and crystalline oxides' values were calculated beforehand in the DFT code, with the same PAW files. A threshold shift is the vacuum step of a blank, which is the same stack with a layer of HfO₂, less this stack's. The blank's layer has as many cations as this one. What HSE06 adds to the blank is taken from a blank with eight. No cell was tested for whether bonds still join the silica to the hafnia.", "check_against_measurements": "At this dose the method failed its check. With La, Al and Y, mean shifts from the blank were 0.165 V off, where predicting no shift gives 0.166, though the three came out in the measured order. From the stack with no layer, which wasn't the check's zero, they were 0.05 V off. The measured values were interpolated or scaled from other doses, and the other elements and quantities are unchecked at this one. No measured shift was compared for Bi. No measured shift was compared for Sn.", "limits": "There is no silicon channel, gate metal or fixed charge, and the layer was put at the interface by hand. The potentials have no explicit long-range electrostatics. PET-MAD's energies favour large dipoles more than r²SCAN's do, so it probably exaggerates differences between layers. The slab's free faces can set its gap. The melt's height is fixed by an assumed volume for each oxide, which the added thickness mostly repeats.", "note": "This is one small glass. Its step scatters from glass to glass by 0.6 to 1.2 V, depending on the layer, so only the mean of many is a prediction. A state's shares are as the DFT code divides it among the atoms, and another division would give other shares.", "zero_of_the_shifts": "The blank only adds HfO₂ to HfO₂, which should shift nothing, yet its vacuum step lies 0.21 ± 0.05 V from that of the stack with no layer, for an unknown cause. So the zero of these shifts is unsure by about that much, and those from the blank were mostly more negative than the measured ones. This layer's mean shift is negative from the blank and positive from the stack with no layer, so the calculation doesn't show which way it moves a threshold.", "threshold_shift_of_all_cells_V": {"mean": -0.192, "standard_error": 0.061, "cells": 123, "mean_from_the_stack_with_no_layer": 0.01}, "r2SCAN": {"vacuum_step_hafnia_less_silica_eV": -1.819, "slab_gap_eV": 3.757, "highest_filled_state_shares": {"O": 0.95, "Si": 0.0, "Hf": 0.04, "Sn": 0.0, "Bi": 0.01}, "lowest_empty_state_shares": {"O": 0.56, "Si": 0.02, "Hf": 0.09, "Sn": 0.26, "Bi": 0.07}, "threshold_shift_V": 0.548, "largest_force_left_eV_per_angstrom": 0.091, "dopants": {"Bi": {"effective_coordination_number": 3.48, "oxygen_bond_angstrom": 2.157, "share_of_its_oxygens_on_Si": 0.14, "share_of_its_oxygens_on_Hf": 0.86}, "Sn": {"effective_coordination_number": 4.09, "oxygen_bond_angstrom": 1.963, "share_of_its_oxygens_on_Si": 0.43, "share_of_its_oxygens_on_Hf": 0.57}}, "Si_O_Si_bridges": 42, "oxygens_on_one_Si": 12, "O_O_bonds": 0}, "structure_from_the_learned_potentials": {"cell_angstrom": [10.5, 10.5, 28.0], "elements": "O Si O O O Si Si Si Si O O Si O O O O Si O O O O O O Si O Si O O O O O Si O O O O Si O O Si O O Si O Si Si O O O Si Si Si Si O Si Si O Si O O O Si Si O O O O O O O O O O Hf O O O Hf Hf Hf O O O Hf O O O O Hf Hf Hf Hf O Hf Hf O O O O O Hf Hf O O O Hf Hf Hf O O O O O O O Hf O O O O O O O Hf O O Hf Hf Hf O O Hf O O O O Hf O O O O O O Hf Sn O O Sn Bi Bi O O O O O", "tags": "10011101111111000001100011010111011110101011100001010001110100000111000122221112212121111111212211222121222122221112111221121212211122112211221211111111111", "positions_angstrom": [[4.955, 8.817, 12.079], [4.524, 10.298, 5.775], [1.972, 4.996, 6.321], [3.335, 0.079, 9.688], [2.27, 2.521, 9.769], [4.557, 2.922, 11.96], [3.104, 3.962, 6.891], [1.05, 9.444, 11.657], [6.024, 9.094, 10.906], [0.823, 8.527, 10.322], [8.264, 6.35, 12.625], [9.258, 0.216, 13.262], [3.644, 1.577, 11.821], [7.496, 2.589, 10.071], [4.598, 0.019, 7.413], [3.506, 0.895, 5.112], [0.924, 6.164, 6.786], [7.426, 4.479, 6.168], [9.435, 8.549, 8.485], [0.738, 6.634, 12.189], [6.526, 0.137, 10.994], [1.912, 10.171, 6.716], [0.801, 6.593, 8.355], [9.848, 1.529, 6.119], [10.221, 9.569, 12.602], [8.007, 6.589, 11.045], [3.828, 8.836, 5.551], [8.63, 1.194, 12.115], [4.62, 3.964, 6.224], [1.765, 5.137, 13.8], [2.129, 4.853, 10.874], [10.415, 7.572, 9.35], [3.237, 8.404, 8.069], [6.053, 2.605, 12.442], [3.833, 3.981, 12.943], [2.34, 9.003, 12.556], [2.63, 1.184, 10.615], [7.57, 10.186, 7.368], [2.672, 0.468, 17.166], [2.565, 8.672, 6.595], [4.076, 7.878, 14.387], [9.697, 3.078, 6.526], [4.195, 0.045, 16.851], [7.201, 7.985, 10.92], [3.699, 8.137, 12.828], [2.15, 1.126, 5.995], [9.974, 0.565, 7.432], [9.91, 5.659, 6.402], [6.497, 2.114, 6.755], [3.041, 3.964, 9.85], [7.138, 0.727, 6.185], [7.798, 1.113, 10.72], [8.919, 4.444, 6.874], [8.658, 4.427, 8.492], [4.135, 9.626, 8.698], [7.345, 4.086, 9.411], [5.347, 8.915, 9.453], [2.108, 5.719, 12.258], [6.092, 4.233, 8.37], [1.299, 0.486, 11.19], [2.488, 2.455, 6.891], [8.942, 10.105, 8.25], [6.124, 3.7, 6.827], [1.508, 7.546, 6.112], [8.492, 1.073, 5.34], [7.216, 5.251, 10.536], [8.741, 0.289, 9.691], [9.387, 6.673, 10.213], [3.309, 4.565, 8.356], [6.03, 0.002, 5.239], [0.724, 1.404, 5.262], [4.498, 3.672, 10.51], [3.606, 2.772, 21.07], [5.356, 3.889, 21.352], [0.109, 5.299, 20.87], [5.349, 5.26, 22.82], [2.04, 3.679, 19.145], [6.931, 10.317, 18.74], [7.152, 5.157, 18.682], [7.109, 1.306, 22.461], [7.107, 0.049, 20.879], [7.392, 1.463, 17.726], [1.855, 0.009, 22.833], [5.836, 2.457, 16.725], [7.103, 8.023, 21.062], [9.513, 4.201, 14.023], [4.178, 8.877, 16.983], [6.857, 7.112, 15.629], [3.69, 8.055, 18.873], [2.93, 1.724, 18.706], [0.038, 3.319, 18.346], [3.269, 4.032, 14.838], [3.594, 5.3, 20.87], [8.457, 0.705, 15.968], [8.86, 3.887, 21.354], [8.853, 5.262, 22.822], [2.456, 6.504, 18.49], [6.732, 4.238, 17.045], [8.861, 0.01, 22.831], [5.356, 0.01, 22.834], [5.354, 9.14, 21.362], [3.736, 4.903, 18.33], [3.603, 0.048, 20.878], [0.578, 4.61, 16.847], [0.108, 2.772, 21.072], [3.6, 6.551, 22.455], [1.857, 3.89, 21.358], [0.166, 9.856, 18.527], [0.108, 0.05, 20.874], [0.102, 8.024, 21.065], [5.36, 2.452, 22.881], [1.849, 7.703, 22.885], [8.84, 4.004, 19.165], [7.965, 6.814, 18.1], [5.419, 9.039, 19.322], [3.608, 1.303, 22.461], [7.3, 9.546, 16.91], [5.155, 3.488, 15.078], [3.791, 3.048, 17.375], [1.859, 2.452, 22.888], [5.354, 7.7, 22.883], [2.004, 2.596, 15.134], [9.918, 10.079, 16.737], [7.101, 6.553, 22.45], [7.352, 2.237, 15.196], [7.099, 5.298, 20.866], [4.993, 7.183, 16.004], [8.854, 9.14, 21.358], [0.108, 1.301, 22.462], [9.729, 2.377, 16.753], [5.349, 4.106, 19.281], [8.486, 7.926, 16.609], [7.11, 2.773, 21.067], [8.85, 7.702, 22.882], [9.819, 7.02, 15.258], [2.011, 9.169, 19.214], [1.852, 9.14, 21.358], [3.602, 8.023, 21.071], [8.234, 10.016, 14.305], [10.413, 7.861, 17.772], [1.853, 5.26, 22.832], [8.858, 2.453, 22.888], [8.795, 9.586, 19.237], [0.102, 6.554, 22.455], [9.96, 6.079, 13.545], [9.945, 1.252, 14.354], [5.022, 0.743, 15.712], [0.13, 3.008, 15.1], [6.918, 3.825, 13.91], [1.172, 6.706, 16.6], [0.893, 1.425, 18.679], [4.9, 0.81, 18.228], [3.711, 5.539, 16.208], [5.038, 6.561, 18.157], [3.414, 6.664, 12.205]]}, "structure_after_r2SCAN": {"cell_angstrom": [10.5, 10.5, 28.0], "elements": "O Si O O O Si Si Si Si O O Si O O O O Si O O O O O O Si O Si O O O O O Si O O O O Si O O Si O O Si O Si Si O O O Si Si Si Si O Si Si O Si O O O Si Si O O O O O O O O O O Hf O O O Hf Hf Hf O O O Hf O O O O Hf Hf Hf Hf O Hf Hf O O O O O Hf Hf O O O Hf Hf Hf O O O O O O O Hf O O O O O O O Hf O O Hf Hf Hf O O Hf O O O O Hf O O O O O O Hf Sn O O Sn Bi Bi O O O O O", "tags": "10011101111111000001100011010111011110101011100001010001110100000111000122221112212121111111212211222121222122221112111221121212211122112211221211111111111", "positions_angstrom": [[4.985, 8.872, 12.086], [4.524, 10.298, 5.775], [1.972, 4.996, 6.321], [3.358, 0.065, 9.714], [2.31, 2.508, 9.773], [4.646, 2.899, 11.926], [3.104, 3.962, 6.891], [1.086, 9.436, 11.642], [6.046, 9.094, 10.894], [0.853, 8.528, 10.304], [8.319, 6.301, 12.615], [9.311, 0.191, 13.234], [3.678, 1.589, 11.837], [7.52, 2.582, 10.056], [4.598, 0.019, 7.413], [3.506, 0.895, 5.112], [0.924, 6.164, 6.786], [7.426, 4.479, 6.168], [9.435, 8.549, 8.485], [0.799, 6.612, 12.135], [6.558, 0.131, 10.968], [1.912, 10.171, 6.716], [0.801, 6.593, 8.355], [9.848, 1.529, 6.119], [10.254, 9.534, 12.578], [8.024, 6.574, 11.043], [3.828, 8.836, 5.551], [8.666, 1.178, 12.109], [4.62, 3.964, 6.224], [1.885, 5.148, 13.756], [2.228, 4.837, 10.87], [10.424, 7.578, 9.344], [3.237, 8.404, 8.069], [6.138, 2.551, 12.403], [4.001, 4.02, 12.901], [2.367, 8.995, 12.557], [2.665, 1.182, 10.631], [7.57, 10.186, 7.368], [2.762, 0.452, 17.12], [2.565, 8.672, 6.595], [4.121, 7.868, 14.37], [9.697, 3.078, 6.526], [4.277, -0.005, 16.82], [7.201, 7.963, 10.949], [3.745, 8.156, 12.813], [2.15, 1.126, 5.995], [9.974, 0.565, 7.432], [9.91, 5.659, 6.402], [6.497, 2.114, 6.755], [3.102, 3.936, 9.836], [7.138, 0.727, 6.185], [7.827, 1.113, 10.713], [8.919, 4.444, 6.874], [8.658, 4.427, 8.492], [4.135, 9.626, 8.698], [7.35, 4.08, 9.403], [5.356, 8.909, 9.447], [2.192, 5.74, 12.214], [6.092, 4.233, 8.37], [1.334, 0.487, 11.21], [2.488, 2.455, 6.891], [8.942, 10.105, 8.25], [6.124, 3.7, 6.827], [1.508, 7.546, 6.112], [8.492, 1.073, 5.34], [7.228, 5.238, 10.539], [8.773, 0.284, 9.694], [9.4, 6.681, 10.214], [3.309, 4.565, 8.356], [6.03, 0.002, 5.239], [0.724, 1.404, 5.262], [4.569, 3.61, 10.46], [3.723, 2.818, 21.04], [5.473, 3.935, 21.321], [0.226, 5.345, 20.839], [5.466, 5.306, 22.79], [2.158, 3.661, 19.111], [7.049, 10.279, 18.707], [7.259, 5.107, 18.638], [7.226, 1.352, 22.43], [7.224, 0.095, 20.848], [7.48, 1.425, 17.694], [1.972, 0.055, 22.802], [5.922, 2.401, 16.685], [7.22, 8.069, 21.031], [9.624, 4.147, 13.97], [4.25, 8.836, 16.969], [6.932, 7.086, 15.573], [3.806, 8.01, 18.862], [3.031, 1.678, 18.683], [0.16, 3.305, 18.311], [3.364, 4.013, 14.767], [3.711, 5.346, 20.839], [8.562, 0.672, 15.949], [8.977, 3.933, 21.324], [8.97, 5.308, 22.791], [2.561, 6.479, 18.419], [6.797, 4.205, 17.002], [8.978, 0.056, 22.8], [5.474, 0.056, 22.804], [5.471, 9.186, 21.331], [3.844, 4.868, 18.264], [3.72, 0.094, 20.847], [0.721, 4.596, 16.811], [0.226, 2.818, 21.041], [3.717, 6.597, 22.424], [1.974, 3.936, 21.327], [0.284, 9.822, 18.478], [0.225, 0.096, 20.843], [0.219, 8.07, 21.034], [5.477, 2.498, 22.85], [1.966, 7.749, 22.854], [8.957, 3.99, 19.13], [8.081, 6.748, 18.03], [5.533, 9.02, 19.294], [3.725, 1.349, 22.43], [7.447, 9.495, 16.901], [5.225, 3.385, 15.028], [3.904, 3.005, 17.359], [1.976, 2.498, 22.858], [5.471, 7.746, 22.852], [2.1, 2.568, 15.032], [10.059, 10.093, 16.702], [7.218, 6.599, 22.42], [7.451, 2.199, 15.171], [7.216, 5.344, 20.835], [5.078, 7.165, 15.966], [8.971, 9.186, 21.327], [0.225, 1.347, 22.431], [9.831, 2.379, 16.718], [5.448, 4.111, 19.258], [8.585, 7.859, 16.545], [7.227, 2.82, 21.037], [8.967, 7.748, 22.851], [9.913, 6.954, 15.202], [2.143, 9.17, 19.179], [1.969, 9.186, 21.328], [3.719, 8.069, 21.04], [8.311, 9.985, 14.294], [10.52, 7.839, 17.702], [1.97, 5.306, 22.801], [8.975, 2.499, 22.857], [8.919, 9.578, 19.212], [0.219, 6.6, 22.424], [10.036, 6.025, 13.483], [10.036, 1.217, 14.312], [5.144, 0.663, 15.691], [0.228, 2.961, 15.055], [6.99, 3.77, 13.871], [1.297, 6.689, 16.533], [0.994, 1.41, 18.641], [4.982, 0.761, 18.199], [3.831, 5.49, 16.152], [5.144, 6.541, 18.114], [3.486, 6.699, 12.146]]}, "run_times": ["melt and quench of 2 cells with the learned potential PET-MAD, 64 runs (155 atoms): 1,879 to 5,284 s each on 4 vCPUs (AMD EPYC, Intel Xeon).", "r²SCAN relaxation, 128 runs (155 atoms): 81 to 1,087 s each on 16 vCPUs (AMD EPYC, Intel Xeon).", "HSE06 single point, 4 runs (155 atoms): 502 to 830 s each on 16 vCPUs (AMD EPYC, Intel Xeon)."]}